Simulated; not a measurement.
{"formula": "Te", "space_group": "P3_121", "property": "a dopant's or impurity's charge states, levels and formation energy", "of": {"defect": "C on Te's site"}, "series": ["Guests on Te's site in Te (P3_121)", "C on Te's site in different crystals"], "results": {"r²SCAN+rVV10": {"method": {"name": "r²SCAN+rVV10 supercell at one k-point, searched from several starting structures in PBEsol, corrected for its size, and set against HSE06's band edges, with the energies of the states that are stable or nearly so from a larger supercell of 117 atoms at four k-points", "program": "VASP 6.6.1 for the supercells and the alignment of the band edges, and our DFT code for the host's permittivities, gap in HSE06 and competing phases, with our own scripts for the search, the relaxations and the size correction", "known_error": "As it's run here, against 16 measured levels of s and p elements on a site (12 in Si or Ge), this method was 0.09 eV off on average, or 7% of the gap (34% at worst), where guessing mid-gap is 31% off. That passed our mark. It gave no value for 2 more. For impurities of all sorts it missed our pass mark in Ge, since it lacked over a fifth of the levels and it often mistook the change from one guest to another: 29 levels were 24% of the gap off on average, and mostly too high. The tests of the method as it's run here weren't blind: the calculation, and our rules for which values count, were refined after results on those cases had been seen, though nothing was fitted to them. Formation energies were checked only for 8 interstitial 3d metals in Si, and were 0.43 eV (16%) from measured ones on average, and mostly too low.", "formation_energies": "They are VASP's, all raised by 0.06 eV, which is our DFT code's difference from it on single points at a charge of −1, each with its own elements. That is because VASP's PAW files here are lighter."}, "values": {"host_band_gap_in_HSE06_eV": 0.61, "stable_charges": [0, -1, -2], "further_charges_may_be_stable": true, "transition_levels": [{"charges": "0/-1", "above_valence_band_eV": 0.24, "below_conduction_band_eV": 0.37}, {"charges": "-1/-2", "above_valence_band_eV": 0.36, "below_conduction_band_eV": 0.25}], "formation_energy_with_fermi_level_at_valence_band_top_eV": {"0": 4.28, "-1": 4.52, "-2": 4.88}, "formation_energy_with_fermi_level_in_mid_gap_eV": 4.21, "growth_for_these_energies": {"favours_the_defect": "most", "chemical_potentials_from_elements_at_0_K_eV": {"C": 0.0, "Te": 0.0}, "in_equilibrium_with": ["elemental C"]}, "unpaired_electrons": {"0": 0, "-1": 1, "-2": 0}}, "bader_charges": {"method": "Bader's partition of r²SCAN+rVV10's density in our DFT code, on VASP's structures and spins, in units of e. They are usually much smaller than formal charges.", "by_the_cell's_charge": {"0": {"guest": -0.98, "atom_that_it_replaces": 0.02, "nearest_neighbours": [{"element": "Te", "count": 3, "mean_charge": 0.34, "in_the_perfect_crystal": -0.01}]}, "−1": {"guest": -1.02, "atom_that_it_replaces": 0.02, "nearest_neighbours": [{"element": "Te", "count": 3, "mean_charge": 0.32, "in_the_perfect_crystal": -0.01}]}, "−2": {"guest": -1.09, "atom_that_it_replaces": 0.02, "nearest_neighbours": [{"element": "Te", "count": 3, "mean_charge": 0.31, "in_the_perfect_crystal": -0.01}]}}}, "second_code": {"method": "Our DFT code repeated the stable states in r²SCAN+rVV10 as single points on VASP's structures and spins, with its own PAW files and its own energies of the elements. It then searched each for a lower electronic state, with the spin free and the atoms held. The structures, the band edges, any change in a larger supercell and any hydrogen-like estimate are taken from the first calculation, so those aren't checked.", "levels_above_valence_band": {"(0/−1)": {"VASP_eV": 0.24, "dft_eV": 0.26, "difference_as_percent_of_the_gap": 2.6}, "(−1/−2)": {"VASP_eV": 0.36, "dft_eV": 0.38, "difference_as_percent_of_the_gap": 3.6}}, "formation_energy_from_the_elements_in_mid_gap": {"VASP_eV": 4.15, "dft_eV": 4.21, "difference_as_percent": 1.5}, "search_by_charge": {"0": "It found no state more than 0.05 eV lower.", "−1": "It found no state more than 0.05 eV lower.", "−2": "It found no state more than 0.05 eV lower."}}}, "HSE06": {"method": {"name": "HSE06 supercell at one k-point, with the atoms relaxed from where r²SCAN+rVV10 left them after a search in PBEsol, and corrected for its size, with r²SCAN+rVV10's changes of energy in a larger supercell of 117 atoms at four k-points", "program": "Our DFT code, after the semilocal runs in VASP 6.6.1, with our own scripts for the search, the relaxations and the size correction", "known_error": "As it's run here, against 18 measured levels of s and p elements on a site (13 in Si or Ge), this method was 0.08 eV off on average, or 9% of the gap (36% at worst), and mostly too high, where guessing mid-gap is 32% off. That passed our mark. For impurities of all sorts it missed our pass mark in Ge, since it lacked over a fifth of the levels and it often mistook the change from one guest to another: 30 levels were 24% of the gap off on average, and mostly too high. The tests of the method as it's run here weren't blind: the calculation, and our rules for which values count, were refined after results on those cases had been seen, though nothing was fitted to them."}, "values": {"host_band_gap_eV": 0.61, "stable_charges": [0, -1, -2], "further_charges_may_be_stable": true, "transition_levels": [{"charges": "0/-1", "above_valence_band_eV": 0.24, "below_conduction_band_eV": 0.37}, {"charges": "-1/-2", "above_valence_band_eV": 0.36, "below_conduction_band_eV": 0.25}]}}, "DD-RSH-CAM": {"method": {"name": "DD-RSH-CAM supercell at one k-point, with the atoms relaxed from where r²SCAN+rVV10 left them after a search in PBEsol, and corrected for its size, with r²SCAN+rVV10's changes of energy in a larger supercell of 117 atoms at four k-points", "program": "Our DFT code, after the semilocal runs in VASP 6.6.1, with our own scripts for the search, the relaxations and the size correction", "known_error": "As it's run here, against 16 measured levels of s and p elements on a site (13 in Si or Ge), this method was 0.10 eV off on average, or 10% of the gap (42% at worst), and mostly too high, where guessing mid-gap is 31% off. That passed our mark. It gave no value for 2 more. For impurities of all sorts it missed our pass mark in Ge, since it lacked over a fifth of the levels and it often mistook the change from one guest to another: 30 levels were 23% of the gap off on average, and mostly too high. The tests of the method as it's run here weren't blind: the calculation, and our rules for which values count, were refined after results on those cases had been seen, though nothing was fitted to them."}, "values": {"host_band_gap_eV": 0.41, "stable_charges": [0, -1, -2], "further_charges_may_be_stable": true, "transition_levels": [{"charges": "0/-1", "above_valence_band_eV": 0.12, "below_conduction_band_eV": 0.3}, {"charges": "-1/-2", "above_valence_band_eV": 0.24, "below_conduction_band_eV": 0.18}]}}}, "formation_energy_from_the_elements_in_mid_gap": {"about": "The guest comes from its element at 0 K, and any atom that it replaces returns to its own, so no compound limits their chemical potentials. The Fermi level is in the middle of HSE06's gap, and each method has its own lowest charge there. The elements have r²SCAN's structures and magnetic orders in each method, but for weak moments and moves worth under 0.05 eV, and any change that r²SCAN found in a larger supercell is added in each. Unless it's noted otherwise, the r²SCAN and rev-vdW-DF2 values are VASP's, shifted by our DFT code's difference from it on single points in r²SCAN. The HSE06 value comes from the same code and supercells as its levels, with no dispersion forces. The rev-vdW-DF2 value comes from single points in VASP on r²SCAN's structures and spins, at each charge within 0.5 eV of the lowest in r²SCAN. HSE06's and rev-vdW-DF2's formation energies haven't been checked against measurements.", "r²SCAN+rVV10": {"program": "VASP, shifted towards our DFT code", "charge": -1, "energy_eV": 4.21}, "HSE06": {"program": "our DFT code", "charge": -1, "energy_eV": 4.35, "by_charge_with_fermi_level_at_valence_band_top_eV": {"0": 4.42, "−1": 4.66, "−2": 5.02}}, "rev-vdW-DF2": {"program": "VASP, shifted towards our DFT code", "charge": -1, "energy_eV": 4.18}, "agreement": {"on_the_sign": "they agree", "spread_eV": 0.17, "spread_as_percent_of_the_mean_size": 4}}, "explaining_quantities": {"about": "These are for the first supercell, and the charges that came out stable, except those whose energy is only an estimate. Each functional relaxes from the last one's structure, and stops once it's predicted to gain under 8 meV more (16 in r²SCAN, after its first step), so distances may be a few hundredths of an Å off its own minimum, or still the last one's. One k-point can split bonds that should be equal, by as much as 6% for a soft centre in a narrow gap, and so a splitting of that size doesn't show a real distortion. A guest's move off its site may be false too. Orbitals are Kohn–Sham ones at the supercell's one k-point, which misses the band edges, and count from that functional's own valence-band top with no correction for the cell's charge, so they aren't transition levels. The nearest atoms needn't all be bonded.", "host_band_edges_on_r²SCAN+rVV10's_structure_with_the_mean_potentials_aligned": {"r²SCAN+rVV10": {"valence_band_top_eV": 0.0, "conduction_band_bottom_eV": 0.29}, "HSE06": {"valence_band_top_eV": -0.22, "conduction_band_bottom_eV": 0.39}}, "host_static_permittivity_in_r²SCAN_principal_values": [36.9, 36.9, 52.2], "r²SCAN+rVV10": {"moments_and_shares": "within VASP's atomic spheres", "nearest_atoms_of_the_replaced_atom_Å": {"Te": [2.82, 2.87, 3.46, 3.48, 3.5, 3.51]}, "by_charge": {"0": {"nearest_atoms_Å": {"Te": [2.03, 2.06, 2.25, 3.59, 3.7, 3.85]}, "guest_off_its_site_Å": 1.31, "largest_move_of_a_host_atom_Å": 1.0, "the_cell's_moment_μB": 0, "highest_filled_orbital": {"eV": -0.36, "percent_on_the_guest": 0}, "lowest_empty_orbital": {"eV": 0.29, "percent_on_the_guest": 8}}, "-1": {"nearest_atoms_Å": {"Te": [2.05, 2.07, 2.21, 3.66, 3.7, 3.75]}, "guest_off_its_site_Å": 1.27, "largest_move_of_a_host_atom_Å": 0.79, "the_cell's_moment_μB": 1, "moment_on_the_guest_μB": 0.14, "highest_filled_orbital": {"eV": -0.01, "percent_on_the_guest": 10}, "lowest_empty_orbital": {"eV": 0.22, "percent_on_the_guest": 9}}, "-2": {"nearest_atoms_Å": {"Te": [2.04, 2.08, 2.16, 3.71, 3.71, 3.86]}, "guest_off_its_site_Å": 1.13, "largest_move_of_a_host_atom_Å": 0.68, "the_cell's_moment_μB": 0, "highest_filled_orbital": {"eV": -0.05, "percent_on_the_guest": 9}, "lowest_empty_orbital": {"eV": 0.63, "percent_on_the_guest": 1}}}}, "HSE06": {"moments_and_shares": "Hirshfeld's and Voronoi's, in our DFT code", "nearest_atoms_of_the_replaced_atom_Å": {"Te": [2.79, 2.83]}, "by_charge": {"0": {"nearest_atoms_Å": {"Te": [2.01, 2.04, 2.26]}, "guest_off_its_site_Å": 1.28, "largest_move_of_a_host_atom_Å": 1.02, "the_cell's_moment_μB": 0, "highest_filled_orbital": {"eV": -0.37, "percent_on_the_guest": 1}, "lowest_empty_orbital": {"eV": 0.67, "percent_on_the_guest": 9}}, "-1": {"nearest_atoms_Å": {"Te": [2.03, 2.06, 2.21]}, "guest_off_its_site_Å": 1.25, "largest_move_of_a_host_atom_Å": 0.78, "the_cell's_moment_μB": 1, "moment_on_the_guest_μB": 0.24, "highest_filled_orbital": {"eV": 0.07, "percent_on_the_guest": 11}, "lowest_empty_orbital": {"eV": 0.58, "percent_on_the_guest": 10}}, "-2": {"nearest_atoms_Å": {"Te": [2.02, 2.08, 2.14]}, "guest_off_its_site_Å": 1.14, "largest_move_of_a_host_atom_Å": 0.7, "the_cell's_moment_μB": 0, "highest_filled_orbital": {"eV": 0.05, "percent_on_the_guest": 12}, "lowest_empty_orbital": {"eV": 1.12, "percent_on_the_guest": 4}}}}, "DD-RSH-CAM": {"moments_and_shares": "Hirshfeld's and Voronoi's, in our DFT code", "nearest_atoms_of_the_replaced_atom_Å": {"Te": [2.81, 2.86, 3.47, 3.49, 3.51, 3.51]}, "by_charge": {"0": {"nearest_atoms_Å": {"Te": [2.03, 2.06, 2.24, 3.59, 3.7, 3.88]}, "guest_off_its_site_Å": 1.3, "largest_move_of_a_host_atom_Å": 1.01, "the_cell's_moment_μB": 0, "highest_filled_orbital": {"eV": -0.37, "percent_on_the_guest": 1}, "lowest_empty_orbital": {"eV": 0.46, "percent_on_the_guest": 8}}, "-1": {"nearest_atoms_Å": {"Te": [2.04, 2.07, 2.21, 3.66, 3.69, 3.79]}, "guest_off_its_site_Å": 1.26, "largest_move_of_a_host_atom_Å": 0.78, "the_cell's_moment_μB": 1, "moment_on_the_guest_μB": 0.23, "highest_filled_orbital": {"eV": 0.0, "percent_on_the_guest": 10}, "lowest_empty_orbital": {"eV": 0.37, "percent_on_the_guest": 10}}, "-2": {"nearest_atoms_Å": {"Te": [2.04, 2.08, 2.16, 3.68, 3.73, 3.85]}, "guest_off_its_site_Å": 1.15, "largest_move_of_a_host_atom_Å": 0.67, "the_cell's_moment_μB": 0, "highest_filled_orbital": {"eV": -0.02, "percent_on_the_guest": 11}, "lowest_empty_orbital": {"eV": 0.83, "percent_on_the_guest": 2}}}}}, "structure": {"host": {"relaxed_in": "r²SCAN+rVV10", "relaxed_by": "our DFT code", "cell": {"a": 4.472, "c": 5.946}, "sites": [["Te", "3a", 0.2642, 0, "1/3"]], "starting_structure": "a measured one from the Crystallography Open Database"}, "defect_in_r²SCAN+rVV10": {"supercell_vectors_Å": [[-13.417, 0.0, 0.0], [-6.708, -11.619, 0.0], [-6.708, 3.873, 11.891]], "the_16_nearest_atoms_from_the_guest_by_charge_Å": {"0": [["Te", -0.28, 0.05, 2.01], ["Te", -0.79, -1.49, -1.18], ["Te", 0.91, 1.74, -1.1], ["Te", -0.99, 0.33, -3.43], ["Te", -1.54, 3.29, 0.72], ["Te", -3.7, -0.8, 0.72], ["Te", -3.26, 2.1, -1.25], ["Te", 3.45, -1.85, -1.2], ["Te", 2.81, 2.95, 0.74], ["Te", 3.52, 0.2, 2.67], ["Te", 1.21, -3.59, 2.69], ["Te", 3.48, 0.2, -3.23], ["Te", -1.53, -4.7, 0.69], ["Te", 1.29, -3.6, -3.28], ["Te", 1.21, 4.16, 2.68], ["Te", -1.04, -1.82, 4.72]], "-1": [["Te", -0.57, 0.16, 1.96], ["Te", -0.79, -1.49, -1.19], ["Te", 0.96, 1.66, -1.11], ["Te", -1.06, 0.36, -3.49], ["Te", -1.5, 3.32, 0.64], ["Te", -3.61, -0.8, 0.65], ["Te", -3.24, 2.11, -1.3], ["Te", 3.45, -1.82, -1.26], ["Te", 2.82, 2.96, 0.68], ["Te", 3.5, 0.19, 2.59], ["Te", 1.21, -3.57, 2.62], ["Te", 3.49, 0.23, -3.31], ["Te", -1.55, -4.7, 0.62], ["Te", 1.21, 4.13, 2.63], ["Te", 1.31, -3.58, -3.34], ["Te", -1.04, -1.8, 4.64]], "-2": [["Te", -0.83, 0.31, 1.84], ["Te", -0.78, -1.47, -1.25], ["Te", 0.99, 1.53, -1.15], ["Te", -1.5, 3.36, 0.44], ["Te", -3.6, -0.75, 0.45], ["Te", -1.19, 0.42, -3.65], ["Te", 2.81, 2.99, 0.52], ["Te", 3.43, -1.8, -1.48], ["Te", -3.26, 2.16, -1.5], ["Te", 3.46, 0.2, 2.41], ["Te", 1.21, -3.53, 2.41], ["Te", -1.06, -1.79, 4.45], ["Te", 3.44, 0.28, -3.52], ["Te", 1.05, 1.91, 4.43], ["Te", 1.16, 4.14, 2.48], ["Te", -1.61, -4.69, 0.42]]}}}, "notes": {"on all the methods": ["Charges from 0 to −2 were calculated, in a supercell of 54 atoms whose images lie 13.4 Å apart. There, at one mean-value k-point, away from Γ, VASP relaxed 50 defect structures with PBEsol, and then, with r²SCAN+rVV10, the best at each charge that the defect held. A relaxation stops, often at its first step in the second functional, once it is predicted to gain under 4 meV more in the first or 8 meV in the second (16 after its first step), and that gain is counted. One that runs out of steps may have up to 50 meV left. The size correction (after Kumagai and Oba) uses a static permittivity of 37 to 52 by axis. Across a direct gap of only 0.37 eV that permittivity may be too large, and so the correction too small. It may also be unconverged. Of the structures in PBEsol, 36 began from random distortions, at charges of 0, −1 and −2, and two of these came to no usable end. Where PBEsol left other forms near the best there, the lowest few were relaxed in r²SCAN+rVV10 too. That stage found no clearly lower state that is counted. Since the first supercell's size can decide between close structures, one more of them, at a charge of 0, was relaxed in r²SCAN+rVV10 in a larger one too. No clearly lower state came of that.", "No run was made at a positive charge, since the search stops where PBEsol shows no level of the defect's own for more holes, so such a state isn't ruled out. That near the conduction-band bottom, and at so high a charge, (−1/−2) may not lie in the gap at all, given the error of the correction for the cell's size.", "The charge −1 is stable by only 0.06 eV, which is within this method's error, so it may not be stable at all.", "Only the nearest neighbours are listed, so longer bonds may be left out.", "Every value leaves out spin–orbit coupling, which in r²SCAN+rVV10 narrows the host's gap by 0.18 eV (56%).", "The host was relaxed with its symmetry kept. On a coarser k-mesh that both codes took, VASP's gap with the supercell's PAW files differs from our DFT code's in HSE06 by −0.056 eV (−9.1%), and in DD-RSH-CAM by −0.037 eV (−9.0%). The conduction-band bottom is set by our DFT code's gap, so depths below it from VASP's cells would change by as much against VASP's own.", "DD-RSH-CAM's share of exact exchange comes from the electronic permittivity in r²SCAN, and wasn't made self-consistent. Fitted to the screening in the random-phase approximation on r²SCAN's bands, its inverse range is 1.17 Å⁻¹.", "Spin–orbit coupling closes the host's gap in r²SCAN, or nearly does, and may invert its bands, so that gap's change may understate how far the edges move.", "The search can still miss a lower structure. In 91 settled defects of a random sample, twelve further random starting structures at each charge that they held lowered the least energy at some Fermi level by over 0.1 eV in 11, in r²SCAN's first supercell. The median of those falls was 0.4 eV (17% of the gap), and the largest 1.9 eV. Counting unstable charges too, 27 of 424 states fell by over 0.1 eV. This record's values include no such further random structures.", "To scale any error here, 0.1 eV is 16% of this crystal's gap in HSE06. The tests and other runs of ours that the methods' notes cite mostly used earlier builds of the programs."], "on r²SCAN+rVV10": ["Aligned by the mean electrostatic potential, HSE06's valence-band top lies 0.22 eV below r²SCAN+rVV10's, and its conduction-band bottom 0.10 eV above r²SCAN+rVV10's, whose gap is 0.29 eV with the supercell's settings. Unless it is said below, a deep level stays put while those edges move, so its depth changes by that edge's shift.", "With r²SCAN+rVV10, VASP also relaxed the states that are stable or nearly so in a larger supercell, of 117 atoms whose images lie 17.2 Å apart, and corrected them likewise. That changed their energies by +0.18 eV at 0, +0.06 eV at −1 and +0.03 eV at −2. In that cell they and the perfect crystal were last relaxed with four k-points in place of one, which by itself changed their energies by up to 0.08 eV. The results include those changes, while the structures and the relaxation that follows a capture are the first cell's. Any other charge takes the change of the nearest one that was repeated. Counting from the valence-band top, the first cell alone gave (0/−1) at 0.37 eV; (−1/−2) at 0.39 eV. A still larger cell might move (0/−1) and the formation energy by up to as much again, either way.", "At a charge of −2, it has 3 Te at 2.04 to 2.16 Å, where Te had 2 Te at 2.85 Å, and lies 1.1 Å off the site. At a charge of −1, with one unpaired electron and 48% of the atoms' spin on one C and two Te, it has 3 Te at 2.05 to 2.21 Å, where Te had 2 Te at 2.85 Å, and lies 1.3 Å off the site, and one Te atom has moved 0.8 Å towards the defect's site. At a charge of 0, it has 3 Te at 2.03 to 2.25 Å, where Te had 2 Te at 2.85 Å, and lies 1.3 Å off the site, and one Te atom has moved 1.0 Å towards the defect's site.", "At a charge of −2 the defect can capture a hole from the valence-band top, which frees 0.36 eV. The atoms then move, by 5.4 amu^½ Å in mass-weighted distance, and give 0.14 eV to phonons. By the forces that set off that motion, the phonons' mean energy is 16 meV. Any error in HSE06's gap passes into these energies. In our tests of an earlier version of this method in GaN, emission peaks were 0.15 to 0.9 eV too low, or 4 to 26% of its gap. In r²SCAN+rVV10 a larger supercell with four k-points makes the relaxation energy 50% lower. If the defect's level is nearly degenerate, those four can hide a real Jahn–Teller distortion, and that cell's value may itself be too low. Neither cell's value is known to be right. This capture's own is the first cell's, so it and the distance, Huang–Rhys factor, barrier and emission that go with it can't be trusted. The zero-phonon line doesn't depend on it.", "The chemical potentials rest on energies at 0 K in r²SCAN+rVV10, by our DFT code, of the elements, the host and any competing phases, each relaxed within its symmetry and searched for lower magnetic states in small cells. Those phases were picked from lists of known and predicted crystals by earlier calculations and learned potentials' estimates, so one may have been missed. Unmeasured cells that seem to be only the host with a little of the guest weren't counted."], "on HSE06": ["Our DFT code then relaxed the perfect cell and three of the defect's structures in HSE06, on the same lattice but without dispersion forces. The perfect cell's atoms moved by up to 0.04 Å, which gained 0.23 eV, and the defect's structures were given the same moves beforehand. The valence-band top and the gap of 0.61 eV are HSE06's by our DFT code for the crystal's own cell, whose atoms were relaxed likewise, but on a k-mesh and with its symmetry kept. That hardly changed the gap.", "At each structure's end our DFT code searched for a lower electronic state, with the net spin free. The atoms were held in that search, so it can miss a state that is lower only once they have moved. For the states that count it found none more than 0.03 eV lower.", "With r²SCAN+rVV10, VASP also relaxed the states that are stable or nearly so in a larger supercell, of 117 atoms whose images lie 17.2 Å apart, and corrected them likewise. That changed their energies by +0.18 eV at 0, +0.06 eV at −1 and +0.03 eV at −2. In that cell they and the perfect crystal were last relaxed with four k-points in place of one, which by itself changed their energies by up to 0.08 eV. HSE06 wasn't run in that cell, and its energies at those charges are given the same changes. A still larger cell might move a level by up to as much again, either way. Any other charge takes the change of the nearest one that was repeated.", "As the Fermi level rises through the gap, the defect's charge goes from 0 to −1, then −2. (0/−1) lies 0.24 eV above the valence-band top and 0.37 eV below the conduction-band bottom. (−1/−2) lies 0.36 eV above the valence-band top and 0.25 eV below the conduction-band bottom. No positive state was found to be stable in the gap.", "Counting from the valence-band top, the study from r²SCAN+rVV10's energies, in the same gap, has (0/−1) at 0.24 eV; (−1/−2) at 0.36 eV.", "At a charge of −2, it has 3 Te at 2.02 to 2.14 Å, where Te had 2 Te at 2.81 Å, and lies 1.1 Å off the site, and 2 Te atoms have moved 0.6 to 0.7 Å towards the defect's site. At a charge of −1, with one unpaired electron and 59% of the atoms' spin on one C and three Te, it has 3 Te at 2.03 to 2.21 Å, where Te had 2 Te at 2.81 Å, and lies 1.2 Å off the site, and one Te atom has moved 0.8 Å towards the defect's site. At a charge of 0, it has 3 Te at 2.01 to 2.26 Å, where Te had 2 Te at 2.81 Å, and lies 1.3 Å off the site, and one Te atom has moved 1.0 Å towards the defect's site.", "The defect's own relaxation in HSE06 gained 0.07 eV at 0, 0.07 eV at −1 and 0.06 eV at −2.", "At a charge of −2 the defect can capture a hole from the valence-band top, which frees 0.36 eV. The atoms then move, by 5.3 amu^½ Å in mass-weighted distance, and give 0.15 eV to phonons. By the forces that set off that motion, the phonons' mean energy is 19 meV. Any error in HSE06's gap passes into these energies. This hybrid's light, as it's calculated here, wasn't checked against measurement. In r²SCAN+rVV10 a larger supercell with four k-points makes the relaxation energy 50% lower. If the defect's level is nearly degenerate, those four can hide a real Jahn–Teller distortion, and that cell's value may itself be too low. Neither cell's value is known to be right. This capture's own is the first cell's, so it and the distance, Huang–Rhys factor, barrier and emission that go with it can't be trusted. The zero-phonon line doesn't depend on it."], "on DD-RSH-CAM": ["Our DFT code then relaxed the perfect cell and three of the defect's structures in DD-RSH-CAM, on the same lattice but without dispersion forces. The perfect cell's atoms moved by up to 0.01 Å, which gained 0.03 eV, and the defect's structures were given the same moves beforehand. The valence-band top and the gap of 0.41 eV are DD-RSH-CAM's by our DFT code for the crystal's own cell, whose atoms were relaxed likewise, but on a k-mesh and with its symmetry kept. That hardly changed the gap. DD-RSH-CAM's share of exact exchange falls from 100% at short range to 3% at long range, which is the inverse of the crystal's electronic permittivity, and is half way between at 0.4 Å.", "At each structure's end our DFT code searched for a lower electronic state, with the net spin free. The atoms were held in that search, so it can miss a state that is lower only once they have moved. For the states that count it found none more than 0.03 eV lower.", "With r²SCAN+rVV10, VASP also relaxed the states that are stable or nearly so in a larger supercell, of 117 atoms whose images lie 17.2 Å apart, and corrected them likewise. That changed their energies by +0.18 eV at 0, +0.06 eV at −1 and +0.03 eV at −2. In that cell they and the perfect crystal were last relaxed with four k-points in place of one, which by itself changed their energies by up to 0.08 eV. DD-RSH-CAM wasn't run in that cell, and its energies at those charges are given the same changes. A still larger cell might move a level by up to as much again, either way. Any other charge takes the change of the nearest one that was repeated.", "As the Fermi level rises through the gap, the defect's charge goes from 0 to −1, then −2. (0/−1) lies 0.12 eV above the valence-band top and 0.30 eV below the conduction-band bottom. (−1/−2) lies 0.24 eV above the valence-band top and 0.18 eV below the conduction-band bottom. No positive state was found to be stable in the gap.", "Counting from the valence-band top, the study from r²SCAN+rVV10's energies, in HSE06's gap of 0.6 eV, has (0/−1) at 0.24 eV; (−1/−2) at 0.36 eV. That puts (0/−1) 0.37 eV and (−1/−2) 0.25 eV below HSE06's conduction-band bottom.", "At a charge of −2, it has 3 Te at 2.04 to 2.16 Å, where Te had 2 Te at 2.84 Å, and lies 1.1 Å off the site. At a charge of −1, with one unpaired electron and 45% of the atoms' spin on one C and two Te, it has 3 Te at 2.04 to 2.21 Å, where Te had 2 Te at 2.84 Å, and lies 1.3 Å off the site, and one Te atom has moved 0.8 Å towards the defect's site. At a charge of 0, it has 3 Te at 2.03 to 2.24 Å, where Te had 2 Te at 2.84 Å, and lies 1.3 Å off the site, and one Te atom has moved 1.0 Å towards the defect's site.", "The defect's own relaxation in DD-RSH-CAM gained 0.03 eV at 0, 0.03 eV at −1 and 0.02 eV at −2.", "At a charge of −2 the defect can capture a hole from the valence-band top, which frees 0.24 eV. The atoms then move, by 5.1 amu^½ Å in mass-weighted distance, and give 0.14 eV to phonons. By the forces that set off that motion, the phonons' mean energy is 17 meV. Any error in DD-RSH-CAM's gap passes into these energies. This hybrid's light, as it's calculated here, wasn't checked against measurement. In r²SCAN+rVV10 a larger supercell with four k-points makes the relaxation energy 50% lower. If the defect's level is nearly degenerate, those four can hide a real Jahn–Teller distortion, and that cell's value may itself be too low. Neither cell's value is known to be right. This capture's own is the first cell's, so it and the distance, Huang–Rhys factor, barrier and emission that go with it can't be trusted. The zero-phonon line doesn't depend on it."]}, "run_times": ["HSE06 single point, with a search for lower states, in our DFT code, 2 runs (54 atoms): 496 to 1,557 s each on 8 vCPUs (AMD EPYC, Intel Xeon).", "HSE06 relaxation, with a search for lower states, in our DFT code, 4 runs (54 atoms): 813 to 1,747 s each on 8 vCPUs (Intel Xeon).", "HSE06 band edges of the host in our DFT code, 2 runs (3 atoms): 19 to 44 s each on 16 vCPUs (Intel Xeon).", "HSE06 relaxation of the host's own cell in our DFT code (3 atoms): 12 s on 8 vCPUs (AMD EPYC).", "DD-RSH-CAM single point, with a search for lower states, in our DFT code, 2 runs (54 atoms): 888 to 1,407 s each on 8 vCPUs (AMD EPYC, Intel Xeon).", "DD-RSH-CAM relaxation, with a search for lower states, in our DFT code, 4 runs (54 atoms): 815 to 1,728 s each on 8 vCPUs (AMD EPYC, Intel Xeon).", "DD-RSH-CAM band edges of the host in our DFT code, 2 runs (3 atoms): 25 to 113 s each on 16 vCPUs (Intel Xeon).", "DD-RSH-CAM relaxation of the host's own cell in our DFT code (3 atoms): 31 s on 8 vCPUs (Intel Xeon).", "HSE06 single point of a reference in our DFT code, 2 runs (3 to 4 atoms): 16 to 32 s each on 8 vCPUs (AMD EPYC).", "r²SCAN+rVV10 single point, with a search for lower states, in our DFT code, 4 runs (54 atoms): 64 to 309 s each on 8 vCPUs (AMD EPYC, Intel Xeon).", "r²SCAN+rVV10 single point of a reference in our DFT code, 2 runs (3 to 4 atoms): 4 to 12 s each on 8 vCPUs (AMD EPYC)."]}